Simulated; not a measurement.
{"formula": "BiS2", "space_group": "P2_1", "property": "electronic permittivity and Born charges", "method": {"name": "HSE06 perturbation theory, with the ions held, on the structure from r²SCAN+rVV10", "program": "dft", "known_error": "In our tests of HSE06 on 19 crystals without moments, the electronic permittivity was typically 2% from the measured one, and at worst 35% too low."}, "notes": ["The indices and the reflectance, at normal incidence, hold well below the gap and above the vibrations, and the polarisability is by Clausius and Mossotti's relation. A single permittivity is a mean over directions, and the single index and the reflectance follow from the mean electronic permittivity. The principal indices are listed lowest first, and the birefringence is their spread.", "Tensors have x along a and y in the plane of a and b, and a Born tensor is that of the atom at its site's listed position, with a row for each direction of the field. An element's sites are numbered in the structure's order.", "The structure's stability wasn't tested in HSE06.", "The values leave out spin–orbit coupling.", "The remaining notes are on the crystal's structure and ground state.", "Without spin–orbit coupling, the gap in r²SCAN+rVV10 of a compound of Pb, Bi or Po can be far wider than the real one, as it is in PbTe and Bi₂Te₃.", "With spin–orbit coupling a gap in r²SCAN+rVV10 is usually too narrow, so it needn't be nearer the real one than the gap without."], "caution": "Some of these results are doubtful; see the notes after them.", "values": {"electronic_permittivity": 11.3, "refractive_index": 3.36, "principal_refractive_indices": [3.261, 3.298, 3.507], "birefringence": 0.246, "reflectance_below_the_gap": 0.293, "electronic_polarisability_Å3_per_formula_unit": 13.3, "electronic_permittivity_tensor": [[12.3, 0, 0], [0, 10.6, 0], [0, 0, 10.9]], "born_charges_e": [{"site": "Bi1", "mean": 5.12, "tensor": [[6.25, 0, -0.01], [0, 4.08, 0.16], [0, 1.43, 5.04]]}, {"site": "Bi2", "mean": 5.37, "tensor": [[6.48, 0, 0], [0, 4.76, -0.4], [0, -1.24, 4.87]]}, {"site": "S1", "mean": -3.09, "tensor": [[-3.55, 0, 0], [0, -2.97, 0.04], [0, -0.6, -2.76]]}, {"site": "S2", "mean": -3.45, "tensor": [[-3.66, 0, 0], [0, -3.95, -0.21], [0, 0.53, -2.74]]}, {"site": "S3", "mean": -1.96, "tensor": [[-2.95, 0, 0], [0, -0.63, -0.22], [0, -0.3, -2.29]]}, {"site": "S4", "mean": -1.99, "tensor": [[-2.57, 0, 0], [0.01, -1.28, 0.25], [0, -0.03, -2.11]]}]}, "structure": {"cell": {"a": 4.028, "b": 10.156, "c": 7.313, "beta": 106.03}, "sites": [["Bi", "2a", 0.0583, 0, 0.1192], ["Bi", "2a", 0.2796, 0.7647, 0.5584], ["S", "2a", 0.0838, 0.2538, 0.1693], ["S", "2a", 0.2958, 0.509, 0.591], ["S", "2a", 0.37, 0.2277, 0.7403], ["S", "2a", 0.4186, 0.0368, 0.8396]], "relaxed_in": "r²SCAN+rVV10", "starting_structure": "a guess, made by putting other elements into another crystal's structure, and relaxing or resizing it with learned potentials"}, "ground_state": {"method": "r²SCAN+rVV10", "program": "dft", "energy_above_hull_meV_per_atom": 22, "magnetic_order": "none"}, "notes_on_the_results": {"notes": ["Those differ slightly, which adds to the error of any difference between the runs, and can by itself fail a check.", "The field's first k-mesh was too coarse, so HSE06's response is from a finer one.", "Light that passes straight through the layers has indices of 3.298 and 3.507, which differ by 0.209.", "Where the gap without exact exchange is narrow or closed, as it is here, HSE06's electronic permittivity can be far off. In our test on PbS, as HSE06 relaxed it, it was 24% too low.", "The remaining notes are on the crystal's structure and ground state.", "The crystal's structure is within 0.1 Å of space group Cmc2_1.", "Another structure of this formula, one from the Materials Project in space group C2/m, lies 11 meV per atom below the crystal."]}, "run_times": {"this_property": ["HSE06 single point (12 atoms, 36 k-points): 47 s on 16 vCPUs (Intel Xeon).", "HSE06 DFPT permittivity and Born charges with their ground state (12 atoms, 36 k-points): 24 min on 32 vCPUs (Intel Xeon).", "r²SCAN DFPT permittivity and Born charges with their ground state (12 atoms, 36 k-points): 38 s on 16 vCPUs (AMD EPYC).", "r²SCAN DFPT permittivity and Born charges with their ground state (12 atoms, 105 k-points, 400-point k-mesh for the density and further k-points of its own for the field's response): 3.3 min on 16 vCPUs (Intel Xeon).", "HSE06 DFPT permittivity and Born charges with their ground state (12 atoms, 108 k-points, further k-points of its own for the field's response): 14 min on 32 vCPUs (Intel Xeon).", "Together these used 22 vCPU-hours."]}}